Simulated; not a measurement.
{"formula": "Ti3V2O9", "space_group": "C2/c", "property": "surface energy and band edges", "of": {"face": "(2 0 -1)", "terminations": ["O, with Ti at 0.23 Å, O at 0.46 Å, O at 0.72 Å, O at 1.03 Å, Ti at 1.11 Å, O at 1.42 Å, V2O at 1.76 Å, O at 2.09 Å, Ti at 2.40 Å, O at 2.48 Å, O at 2.79 Å, O at 3.05 Å, Ti at 3.28 Å, O at 3.51 Å, O at 3.77 Å and O at 4.09 Å beneath it as cut", "O, with TiO at 0.36 Å, O at 0.71 Å and V2O at 1.04 Å beneath it as cut"]}, "method": {"name": "r²SCAN+U (U = 1.4 eV on Ti and 1 eV on V) on a slab, with HSE06 for the band edges that are marked so", "program": "dft", "known_error": "Magnets with a gap are untested, and on ten faces of other crystals ionisation energies were on average 0.8 eV too low in r²SCAN and 0.4 eV off in HSE06, and up to 1.7 and 1.1 too low. No slab in those tests had a U."}, "notes": ["The slab was started in the crystal's magnetic order, and no other was tried at the face.", "The band edges are the crystal's own, and leave out the face's states in the gap, which either side may hold.", "The moments are sizes, for each element's outermost atoms, however deep those lie. Each is within a sphere whose radius is about 0.4 of its atom's shortest bond, so a change in that bond at the face changes the value by that alone.", "The cut breaks 12.6 Ti–O (1.94 to 2.06 Å) and 6.3 V–O (2.00 to 2.14 Å) bonds per nm², for the two new faces together.", "The slab's two sides differ, so its energy and stress are their means, and any pair of numbers is in the order of the terminations.", "The slab is bare and stoichiometric. A learned potential (PET-OMat) chose its cut and starting positions, from which r²SCAN+U relaxed it, with its middle held. A reconstruction may have been missed.", "The remaining notes are on the crystal's structure and ground state.", "In our tests on oxides, the gap in r²SCAN with a U missed measured ones by 0.5 eV on average, and was about as often too wide as too narrow.", "r²SCAN+U can choose the wrong magnetic order, or give one to a crystal that really has none."], "caution": "Some of these results are doubtful; see the notes after them.", "structure": {"cell": {"a": 16.96, "b": 5.032, "c": 7.075, "beta": 105.66}, "sites": [["Ti", "4a", 0, 0, 0], ["Ti", "8f", 0.2156, 0.0027, 0.076], ["V", "8f", 0.0749, 0.5004, 0.3953], ["O", "4e", 0, 0.8206, 0.25], ["O", "8f", 0.0442, 0.3402, 0.1261], ["O", "8f", 0.1082, 0.1436, 0.521], ["O", "8f", 0.1767, 0.33, 0.9332], ["O", "8f", 0.2263, 0.1734, 0.3209]], "relaxed_in": "r²SCAN+U (U = 1.4 eV on Ti and 1 eV on V)", "starting_structure": "a calculated one from the Open Quantum Materials Database", "slab": {"atoms": 84, "thickness_A": 18.3, "surface_cell": {"a": 5.03, "b": 9.79, "gamma": 75.1}}}, "values": {"mean_surface_energy_J_per_m2": 1.33, "ionisation_energy_eV": [5.57, 5.89], "electron_affinity_eV": [4.39, 4.71], "ionisation_energy_hse06_eV": [6.43, 6.78], "electron_affinity_hse06_eV": [4.11, 4.45], "filled_surface_states_above_valence_top_eV": 0.24, "mean_tensile_surface_stress_averaged_over_directions_N_per_m": 0.7, "outer_atoms_move_out_from_slab_middle_A": [{"O": 0.04}, {"O": 0.06}], "moment_within_spheres_of_topmost_atoms_μB": [{"V": 1.42}, {"V": 1.33}], "their_moment_within_spheres_in_the_crystal_μB": [{"V": 1.42}, {"V": 1.42}]}, "ground_state": {"method": "r²SCAN+U", "program": "dft", "energy_above_hull_meV_per_atom": 14, "magnetic_order": "antiferromagnetic"}, "notes_on_the_results": {"notes": ["In HSE06 the crystal and the slab may have their open shells in different states, so its band edges are less sure.", "In the slab's middle, the orbitals that have a U started from the crystal's own filling. Near its faces they went on from a thinner slab's, which had started from that too. The free atoms were slightly shaken. Some or all of the outer V ions ended in another filling than the crystal's. The outer ions' other fillings weren't searched, and one may lie lower."]}, "run_times": {"this_property": ["The learned potential PET-OMat, first guess at the structure, which DFT may not use (28 atoms): 11 s on 4 vCPUs (AMD EPYC).", "The learned potential PET-OMat, screening and relaxations of candidate slabs, 5 runs: from 1.8 min (at most 96 atoms, 1 face) to 12 min (at most 200 atoms, 7 faces) on 16 vCPUs (AMD EPYC), summing to 28 min.", "r²SCAN+U relaxation in a fixed cell, 10 runs (spin-polarised): from 53 s (28 atoms, 36 k-points, 6 steps) to 11 min (196 atoms, 2 k-points, cell with vacuum, 9 steps) on 16 vCPUs, summing to 38 min.", "r²SCAN+U relaxation in a fixed cell (308 atoms, 2 k-points, spin-polarised, cell with vacuum, 9 steps): 12 min on 32 vCPUs (AMD EPYC).", "r²SCAN+U single point, 22 runs (spin-polarised): from 19 s (28 atoms, 36 k-points) to 34 min (84 atoms, 77 k-points, cell with vacuum) on 16 vCPUs (AMD EPYC), summing to 2.0 h.", "r²SCAN+U single point (308 atoms, 6 k-points, spin-polarised, cell with vacuum): 10 min on 32 vCPUs (AMD EPYC).", "r²SCAN+U single point with band energies, 3 runs (spin-polarised): from 13 s (28 atoms, 36 k-points, bands at 1 k-point) to 4.3 min (84 atoms, 24 k-points, bands at 29 k-points, cell with vacuum) on 16 vCPUs (AMD EPYC), summing to 8.3 min.", "r²SCAN+U single point with band energies (308 atoms, 6 k-points, bands at 11 k-points, spin-polarised, cell with vacuum): 25 min on 32 vCPUs (AMD EPYC).", "HSE06 single point with band energies (28 atoms, 36 k-points, bands at 3 k-points, spin-polarised): 2.8 min on 16 vCPUs (AMD EPYC).", "HSE06 single point, unfinished (56 atoms, 12 k-points, spin-polarised, cell with vacuum): 20 h on 16 vCPUs (AMD EPYC).", "HSE06 single point (56 atoms, 8 k-points, spin-polarised, cell with vacuum): 1.9 h on 16 vCPUs (AMD EPYC).", "HSE06 single point, out of memory (196 atoms, 2 k-points, spin-polarised, cell with vacuum): 27 s on 16 vCPUs (AMD EPYC).", "Together these used 429 vCPU-hours.", "These runs were for 6 cuts of its faces together."]}}